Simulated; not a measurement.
{"formula": "Li4RuO5", "space_group": "C2/c", "property": "magnetic ground state among collinear orders", "method": {"name": "r²SCAN", "program": "dft", "known_error": "On insulators without a U in our tests, it told rightly whether a magnet has a net moment or is an antiferromagnet in 124 of 135, missed measured ordered moments by 0.4 μB on average, and gave an order to 9 of 22 that really have none. Its competing phases and elements may have used any of our builds. Put on one zero, their energies agreed within 0.13 meV per atom in nine of ten, but about one magnetic run in fifty ended in another state."}, "notes": ["The moments are spins alone, and a site's is that within a sphere whose radius is about 0.4 of its atom's shortest bond. That holds only a third to three quarters of a 4d or 5d ion's spin.", "A label such as O1 counts that element's sites, in the structure's order."], "caution": "Some of these results are doubtful; see the notes after them.", "structure": {"cell": {"a": 8.869, "b": 5.852, "c": 7.861, "beta": 98.78}, "sites": [["Li", "8f", 0.1156, 0.1696, 0.4458], ["Li", "8f", 0.2002, 0.3355, 0.1522], ["Ru", "4e", 0, 0.6676, 0.25], ["O", "4e", 0, 0.3596, 0.25], ["O", "8f", 0.0912, 0.1774, 0.9345], ["O", "8f", 0.1892, 0.3339, 0.6556]], "relaxed_in": "r²SCAN", "starting_structure": "a calculated one from the Open Quantum Materials Database"}, "values": {"magnetic_order": "antiferromagnetic", "kind_of_order_is_decided_in_this_method": true, "net_moment_μB_per_formula_unit": 0.0, "site_moments_μB": {"Ru": [0.9, -0.9], "O1": [0.05, -0.05], "O2": [0.06, -0.06], "O3": [0.18, -0.18]}, "list_of_orders": [{"order": "the ground state's order (spins opposed in all of the Ru–Ru pairs at 4.39 Å, all at 5.31 Å and half at 5.54 Å)", "energy_meV_per_magnetic_atom": -13.6}, {"order": "spins opposed in half of the Ru–Ru pairs at 4.39 Å, all at 5.31 Å and half at 5.54 Å", "energy_meV_per_magnetic_atom": -12.6}, {"order": "spins opposed in none of the Ru–Ru pairs at 4.39 Å, all at 5.31 Å and half at 5.54 Å", "energy_meV_per_magnetic_atom": -11.4}, {"order": "spins opposed in all of the Ru–Ru pairs at 4.39 Å, half at 5.31 Å and 1/4 at 5.54 Å", "energy_meV_per_magnetic_atom": -9.6}, {"order": "parallel spins", "energy_meV_per_magnetic_atom": 0}]}, "ground_state": {"method": "r²SCAN", "program": "dft", "energy_above_hull_meV_per_atom": 0}, "notes_on_the_results": {"notes": ["By their coarse meshes of k-points, the list's energies can be several meV off.", "Spins are opposed in all of the Ru–Ru pairs at 4.39 Å and in all at 5.31 Å. The spins form alternating (1 0 −1) layers, 3.2 Å apart.", "This is the lowest state found from 11 collinear starts. The list's distances and energies, per Ru, are from rougher runs with fewer k-points, on the structure relaxed from parallel spins. With the full k-points, and relaxed only where that promised a gain, this state lies 13.5 meV per Ru below parallel spins. Relaxing this order promised next to no gain, so its structure is the one to which the parallel start relaxed. The list leaves out further states, from −8.9 up.", "Without a U, the gap in r²SCAN of a compound with moments on an open d shell can be several times too narrow.", "The ground state leaves out spin–orbit coupling, which is strong on Ru, and can change or remove the moments, and with them the order and any gap."]}}